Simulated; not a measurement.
{"formula": "CaLaMg4", "space_group": "Imm2", "property": "relaxed structure and formation energy", "method": {"name": "r²SCAN", "program": "dft", "known_error": "On alloys and other crystals with few anions or none in our tests, it missed measured formation enthalpies by 0.05 eV per atom and volumes by 1.5% on average. Its competing phases and elements may have used any of our builds. Put on one zero, their energies agreed within 0.13 meV per atom in nine of ten, but about one magnetic run in fifty ended in another state."}, "notes": ["DFT took every step of the relaxation. No distortion of lower symmetry was looked for, except any that an order of spins or orbitals brings, so the crystal may be unstable against one.", "The hull is built from a list of measured and predicted phases of these elements, in the same method. Most of those were relaxed by a learned potential and then loosely by DFT, which in a few left the potential's cell as it was.", "The states at the Fermi level are averaged over about 0.1 eV.", "A label such as Mg1 counts that element's sites, in the structure's order.", "The formation energy is relative to fcc Ca, double hcp La and hcp Mg."], "caution": "Some of these results are doubtful; see the notes after them.", "structure": {"cell": {"a": 5.253, "b": 7.892, "c": 8.635}, "sites": [["Ca", "2a", 0, 0, 0], ["La", "2b", 0, 0.5, 0.082], ["Mg", "4d", 0, 0.1942, 0.3733], ["Mg", "4d", 0, 0.297, 0.7044]], "relaxed_in": "r²SCAN", "before_relaxation": {"source": "a calculated one from the Open Quantum Materials Database", "space_group": "Imm2", "cell": {"a": 5.247, "b": 7.793, "c": 8.685}, "sites": [["Ca", "2a", 0, 0, 0], ["La", "2b", 0, 0.5, 0.0802], ["Mg", "4d", 0, 0.1972, 0.3741], ["Mg", "4d", 0, 0.2953, 0.7052]]}}, "values": {"formation_energy_eV_per_atom": -0.044, "energy_above_hull_meV_per_atom": 97, "cohesive_energy_eV_per_atom": 2.19, "band_gap_eV": 0.0, "states_at_fermi_level_per_eV_per_atom": 0.98, "unenhanced_sommerfeld_coefficient_mJ_per_K2_per_mol_of_atoms": 2.31, "density_g_per_cm3": 2.56, "volume_Å3_per_atom": 29.83, "magnetic_order": "none", "dimensions_of_bonding": 3, "is_polar": true, "nearest_neighbours_Å": {"Mg–Mg": 2.97, "Ca–Mg": 3.47, "La–Mg": 3.49}, "neighbours": {"Ca": "12 Mg at 3.47 to 3.73 Å and 2 La at 4.01 Å", "La": "12 Mg at 3.49 to 3.68 Å and 2 Ca at 4.01 Å", "Mg1": "4 Mg (1 at 2.97, 2 at 3.00 and 1 at 3.06 Å), 3 La (1 at 3.49 and 2 at 3.53 Å) and 3 Ca (1 at 3.57 and 2 at 3.73 Å)", "Mg2": "4 Mg (1 at 2.97, 2 at 3.00 and 1 at 3.20 Å), 3 Ca (1 at 3.47 and 2 at 3.55 Å) and 3 La (1 at 3.63 and 2 at 3.68 Å)"}, "lowest_mixture_of_other_formulas": [{"formula": "CaMg2", "space_group": "P6_3/mmc", "share_of_atoms": 0.5, "formation_energy_eV_per_atom": -0.131, "structure_is_from": "the Materials Project"}, {"formula": "LaMg2", "space_group": "Fd-3m", "share_of_atoms": 0.5, "formation_energy_eV_per_atom": -0.15, "structure_is_from": "the Materials Project"}], "energy_above_that_mixture_meV_per_atom": 97}, "notes_on_the_results": {"notes": ["Another structure of this formula, one from Alexandria in space group F-43m, lies 92 meV per atom below the crystal. That structure has a formation energy of −0.135 eV per atom and 28.2 Å³ per atom, and is listed with 6 atoms in its primitive cell. On its own mesh of k-points, that structure's gap is zero in r²SCAN.", "No lower state came from starting with parallel or opposed spins."]}, "run_times": {"relaxation_and_ground_state": ["The learned potential PET-MAD, first guess at the structure, which DFT may not use (6 atoms): 17 s on 4 vCPUs (AMD EPYC).", "r²SCAN single point, 14 runs: from 11 s (6 atoms, 192 k-points, light settings) to 48 s (12 atoms, 90 k-points, spin-polarised, light settings) on 4 vCPUs (Intel Xeon), summing to 5.7 min.", "r²SCAN single point, 5 runs (12 atoms, 96 k-points, spin-polarised, light settings): 10 to 30 s each on 16 vCPUs, summing to 1.8 min.", "r²SCAN relaxation, 2 runs (6 atoms): 11 s (75 k-points, 3 steps) and 25 s (240 k-points, 4 steps) on 4 vCPUs (Intel Xeon).", "r²SCAN relaxation (6 atoms, 256 k-points, 5 steps): 10 s on 16 vCPUs (Intel Xeon).", "r²SCAN single point with band energies (6 atoms, 288 k-points, bands at 228 k-points): 18 s on 16 vCPUs (Intel Xeon).", "Together these used 63 vCPU-minutes."]}}